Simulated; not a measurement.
{"material": "amorphous SiO₂/largely crystalline HfO₂ with an oxide layer of 50% La and 50% Nb", "family": "dipole layers between amorphous silica and largely crystalline hafnia", "design": {"dopant": "La", "codopant": "Nb", "share": 50}, "added_cations_1e14_per_cm2": {"La": 3.63, "Nb": 3.63}, "method": "Learned potentials made this structure. NEP89 quenched the two films, and PET-MAD relaxed them, and then, with every mass set to 25 u, melted the middle of the stack at 5000 K, held it at 3200 K for 4.5 ps, cooled it to 1400 K in 9 ps and then to 100 K, and relaxed it. r²SCAN at 500 eV (PAW, Γ point, dipole correction) then relaxed it for up to 12 steps, towards 0.12 eV/Å. Atoms tagged 0 stayed where the potentials put them, and those tagged 2 moved as one body. The undoped stacks' and crystalline oxides' values were calculated beforehand in the DFT code, with the same PAW files. A threshold shift is the vacuum step of a blank, which is the same stack with a layer of HfO₂, less this stack's.", "check_against_measurements": "This method missed its check: for six elements, differences between mean shifts were 0.32 V off, where 0.25 was allowed and predicting no change gives 0.44. That supports a large change's direction, and not its size. The other quantities are unchecked. No measured shift was compared for Nb.", "limits": "There is no silicon channel, gate metal or fixed charge, and the layer was put at the interface by hand. The potentials have no explicit long-range electrostatics. PET-MAD's energies favour large dipoles more than r²SCAN's do, so it probably exaggerates differences between layers. The slab's free faces can set its gap. The melt's height is fixed by an assumed volume for each oxide, which the added thickness mostly repeats.", "note": "This is one small glass. Its step scatters from glass to glass by 0.6 to 1.2 V, depending on the layer, so only the mean of many is a prediction. A state's shares are as the DFT code divides it among the atoms, and another division would give other shares.", "zero_of_the_shifts": "The blank only adds HfO₂ to HfO₂, which should shift nothing, yet its vacuum step lies 0.26 ± 0.05 V from that of the stack with no layer, for an unknown cause. So the zero of these shifts is unsure by about that much, and those from the blank were mostly more negative than the measured ones.", "threshold_shift_of_all_cells_V": {"mean": -0.347, "standard_error": 0.067, "cells": 127, "mean_from_the_stack_with_no_layer": -0.077}, "r2SCAN": {"vacuum_step_hafnia_less_silica_eV": -1.885, "slab_gap_eV": 2.989, "highest_filled_state_shares": {"Si": 0.05, "O": 0.94, "Hf": 0.0, "Nb": 0.0, "La": 0.01}, "lowest_empty_state_shares": {"Si": 0.01, "O": 0.32, "Hf": 0.04, "Nb": 0.62, "La": 0.01}, "threshold_shift_V": 0.341, "largest_force_left_eV_per_angstrom": 0.977, "dopants": {"La": {"effective_coordination_number": 5.95, "oxygen_bond_angstrom": 2.421, "share_of_its_oxygens_on_Si": 0.3, "share_of_its_oxygens_on_Hf": 0.65}, "Nb": {"effective_coordination_number": 4.88, "oxygen_bond_angstrom": 1.937, "share_of_its_oxygens_on_Si": 0.26, "share_of_its_oxygens_on_Hf": 0.58}}, "Si_O_Si_bridges": 41, "oxygens_on_one_Si": 13, "O_O_bonds": 0}, "structure_from_the_learned_potentials": {"cell_angstrom": [10.5, 10.5, 30.0], "elements": "Si O Si Si Si O O O O Si O O Si O O O O O Si O O Si O O Si Si O Si O Si O O O O Si O O Si O Si O O O Si Si O Si Si Si O Si O O O Si O O O O O O O O Si O O O O O Si O O Hf O Hf O O O O O O Hf O O O Hf Hf O Hf O O Hf Hf Hf O O Hf O Hf O O Hf Hf Hf O Hf O O O Hf O O Hf Hf Hf O O O O O O Hf O O Hf O O O O O O O O O O Hf O O Hf Hf O O O O O O O Nb La O O O O La O O La La O O Nb Nb O O O O Nb O", "tags": "000010011100010000011100110110011101101110000110110000111001101111001000221212122212212122222111211121122122221122122121122111222221111112111111111111111111111111111111", "positions_angstrom": [[8.664, 9.329, 6.423], [10.185, 8.838, 6.362], [7.684, 6.596, 6.276], [7.259, 2.282, 8.702], [4.481, 9.852, 11.935], [2.057, 10.131, 6.344], [5.978, 1.662, 7.909], [2.213, 6.09, 11.502], [4.475, 6.498, 12.545], [2.772, 2.364, 9.292], [9.453, 3.037, 5.43], [3.985, 9.291, 7.82], [4.941, 5.082, 6.45], [10.053, 10.425, 9.679], [10.035, 4.465, 7.679], [1.264, 8.725, 8.408], [8.048, 9.364, 7.943], [1.68, 3.224, 8.476], [7.469, 8.053, 8.743], [1.485, 7.682, 13.56], [3.702, 7.358, 9.908], [0.159, 7.725, 12.68], [6.226, 5.941, 5.933], [8.746, 0.332, 5.813], [5.287, 4.34, 9.361], [5.288, 5.084, 12.356], [8.416, 2.32, 7.587], [9.026, 0.722, 10.805], [4.117, 3.226, 9.557], [5.539, 1.998, 6.363], [4.389, 0.881, 6.092], [5.849, 3.86, 15.579], [6.709, 8.322, 17.668], [7.898, 1.517, 9.952], [3.386, 0.126, 7.134], [2.092, 1.933, 10.683], [0.34, 5.047, 10.018], [2.026, 5.938, 6.297], [8.341, 10.278, 11.826], [3.373, 7.211, 11.526], [6.768, 3.737, 9.144], [6.88, 1.986, 5.44], [7.811, 8.13, 5.675], [4.512, 8.522, 9.121], [0.859, 4.606, 8.593], [10.087, 1.751, 11.497], [1.056, 2.248, 11.903], [1.22, 8.806, 6.787], [0.826, 5.276, 11.529], [5.49, 5.137, 10.747], [9.922, 4.499, 6.05], [8.8, 5.603, 5.654], [1.813, 5.718, 7.898], [5.887, 7.891, 8.602], [9.986, 5.545, 17.238], [0.987, 3.84, 12.195], [3.236, 8.746, 12.034], [4.932, 5.23, 8.053], [3.539, 5.602, 5.831], [0.536, 8.354, 11.093], [1.766, 1.654, 13.23], [0.9, 5.006, 5.533], [4.818, 9.686, 10.288], [0.291, 9.036, 9.699], [8.237, 8.013, 10.129], [5.56, 8.549, 20.836], [4.967, 3.49, 6.139], [1.839, 7.519, 6.044], [9.453, 8.353, 13.46], [8.409, 1.913, 6.016], [7.998, 6.759, 7.891], [3.024, 1.074, 8.377], [6.185, 5.203, 23.045], [7.297, 3.453, 22.754], [5.49, 2.327, 16.949], [10.018, 10.45, 22.557], [8.627, 3.152, 20.184], [7.627, 1.704, 24.568], [8.564, 5.701, 16.489], [4.818, 1.7, 24.52], [10.017, 3.446, 22.552], [3.521, 10.45, 24.143], [6.081, 6.123, 18.645], [2.049, 10.449, 22.751], [7.298, 10.455, 22.755], [3.49, 9.632, 17.684], [0.933, 1.7, 23.034], [0.434, 10.38, 19.129], [0.935, 8.7, 23.036], [2.377, 8.701, 24.566], [2.376, 1.703, 24.559], [8.773, 3.45, 24.141], [0.935, 5.199, 23.034], [7.422, 10.193, 17.43], [0.757, 5.349, 16.255], [1.437, 8.152, 20.765], [6.186, 8.704, 23.042], [1.877, 3.188, 19.285], [7.293, 4.502, 19.464], [2.62, 3.713, 14.605], [4.769, 10.453, 22.56], [10.224, 7.142, 20.266], [8.796, 2.582, 16.814], [8.772, 10.452, 24.143], [7.629, 5.201, 24.57], [5.195, 0.173, 20.326], [10.071, 1.701, 24.513], [4.819, 5.202, 24.519], [2.047, 6.95, 22.752], [6.183, 1.703, 23.044], [9.229, 9.482, 16.735], [3.711, 5.684, 16.725], [3.521, 6.949, 24.144], [3.519, 3.45, 24.143], [3.414, 7.499, 20.622], [10.016, 6.949, 22.553], [4.819, 8.7, 24.516], [5.922, 4.694, 20.846], [2.376, 5.2, 24.565], [7.005, 10.051, 19.444], [7.152, 1.286, 16.229], [8.775, 6.95, 24.144], [7.629, 8.706, 24.57], [0.561, 1.762, 20.943], [0.052, 3.614, 20.187], [8.327, 6.128, 19.955], [4.768, 6.951, 22.56], [10.071, 5.198, 24.509], [4.768, 3.45, 22.561], [2.048, 3.452, 22.748], [10.071, 8.696, 24.512], [6.706, 5.266, 13.214], [5.178, 0.41, 17.938], [8.837, 8.586, 20.312], [6.373, 1.603, 20.968], [7.071, 7.833, 19.58], [8.509, 3.523, 15.08], [7.297, 6.954, 22.76], [4.133, 3.776, 20.385], [2.081, 1.131, 19.708], [5.669, 9.292, 12.829], [10.403, 6.691, 18.322], [3.296, 5.584, 20.447], [8.835, 1.01, 18.191], [0.558, 5.337, 20.916], [3.308, 9.918, 19.771], [4.216, 8.394, 16.257], [3.533, 2.34, 13.732], [2.105, 7.155, 15.539], [6.236, 6.518, 15.66], [7.17, 3.345, 17.804], [10.226, 6.185, 12.274], [4.591, 3.683, 12.79], [7.502, 8.243, 12.315], [3.75, 1.76, 20.642], [3.85, 7.778, 18.68], [8.768, 0.637, 20.555], [2.181, 3.417, 16.765], [4.567, 3.325, 18.458], [9.916, 4.048, 18.057], [5.095, 6.833, 17.103], [0.222, 10.44, 17.284], [0.152, 1.679, 16.456], [1.624, 9.18, 16.814], [4.141, 0.838, 12.525], [4.111, 1.8, 15.507], [7.212, 4.924, 15.072], [2.409, 0.958, 17.732]]}, "structure_after_r2SCAN": {"cell_angstrom": [10.5, 10.5, 30.0], "elements": "Si O Si Si Si O O O O Si O O Si O O O O O Si O O Si O O Si Si O Si O Si O O O O Si O O Si O Si O O O Si Si O Si Si Si O Si O O O Si O O O O O O O O Si O O O O O Si O O Hf O Hf O O O O O O Hf O O O Hf Hf O Hf O O Hf Hf Hf O O Hf O Hf O O Hf Hf Hf O Hf O O O Hf O O Hf Hf Hf O O O O O O Hf O O Hf O O O O O O O O O O Hf O O Hf Hf O O O O O O O Nb La O O O O La O O La La O O Nb Nb O O O O Nb O", "tags": "000010011100010000011100110110011101101110000110110000111001101111001000221212122212212122222111211121122122221122122121122111222221111112111111111111111111111111111111", "positions_angstrom": [[8.664, 9.329, 6.423], [10.185, 8.838, 6.362], [7.684, 6.596, 6.276], [7.259, 2.282, 8.702], [4.499, 9.75, 11.954], [2.057, 10.131, 6.344], [5.978, 1.662, 7.909], [2.235, 6.024, 11.582], [4.493, 6.375, 12.551], [2.771, 2.364, 9.29], [9.453, 3.037, 5.43], [3.985, 9.291, 7.82], [4.941, 5.082, 6.45], [10.051, 10.404, 9.706], [10.035, 4.465, 7.679], [1.264, 8.725, 8.408], [8.048, 9.364, 7.943], [1.68, 3.224, 8.476], [7.469, 8.053, 8.743], [1.527, 7.708, 13.651], [3.703, 7.332, 9.902], [0.24, 7.807, 12.724], [6.226, 5.941, 5.933], [8.746, 0.332, 5.813], [5.286, 4.315, 9.318], [5.235, 4.936, 12.231], [8.416, 2.32, 7.587], [9.013, 0.715, 10.807], [4.13, 3.199, 9.528], [5.539, 1.998, 6.363], [4.389, 0.881, 6.092], [5.43, 2.626, 14.772], [6.199, 7.298, 17.415], [7.91, 1.536, 9.951], [3.386, 0.126, 7.134], [2.087, 1.973, 10.692], [0.343, 5.099, 10.009], [2.026, 5.938, 6.297], [8.26, 10.284, 11.792], [3.414, 7.14, 11.521], [6.776, 3.735, 9.139], [6.88, 1.986, 5.44], [7.811, 8.13, 5.675], [4.512, 8.522, 9.121], [0.859, 4.606, 8.593], [10.09, 1.704, 11.535], [1.046, 2.252, 11.915], [1.22, 8.806, 6.787], [0.791, 5.292, 11.528], [5.459, 5.179, 10.654], [9.922, 4.499, 6.05], [8.8, 5.603, 5.654], [1.813, 5.718, 7.898], [5.887, 7.891, 8.602], [9.602, 4.65, 16.801], [0.889, 3.85, 12.214], [3.252, 8.663, 12.034], [4.932, 5.23, 8.053], [3.539, 5.602, 5.831], [0.626, 8.366, 11.102], [1.788, 1.648, 13.213], [0.9, 5.006, 5.533], [4.84, 9.637, 10.31], [0.297, 9.019, 9.706], [8.203, 8.01, 10.145], [5.02, 7.577, 20.554], [4.967, 3.49, 6.139], [1.839, 7.519, 6.044], [9.532, 8.518, 13.414], [8.409, 1.913, 6.016], [7.998, 6.759, 7.891], [3.024, 1.074, 8.377], [5.605, 4.201, 22.732], [6.716, 2.451, 22.441], [5.103, 1.478, 16.618], [9.438, 9.449, 22.244], [8.142, 2.182, 19.668], [7.047, 0.702, 24.255], [8.27, 4.933, 15.917], [4.238, 0.699, 24.207], [9.437, 2.444, 22.24], [2.94, 9.448, 23.83], [5.548, 5.172, 18.533], [1.468, 9.448, 22.438], [6.718, 9.454, 22.442], [2.969, 8.593, 17.322], [0.353, 0.698, 22.721], [-0.105, 9.378, 18.808], [0.355, 7.699, 22.723], [1.796, 7.7, 24.253], [1.796, 0.701, 24.247], [8.192, 2.449, 23.828], [0.355, 4.197, 22.722], [6.871, 9.201, 17.149], [0.438, 4.537, 15.909], [0.882, 7.138, 20.446], [5.606, 7.703, 22.73], [1.421, 2.199, 18.857], [6.674, 3.486, 19.127], [2.682, 3.644, 14.442], [4.189, 9.452, 22.247], [9.675, 6.107, 19.949], [8.374, 1.532, 16.456], [8.192, 9.451, 23.83], [7.049, 4.2, 24.258], [4.659, -0.801, 19.954], [9.49, 0.7, 24.2], [4.239, 4.2, 24.206], [1.467, 5.949, 22.44], [5.602, 0.702, 22.731], [8.671, 8.462, 16.45], [3.237, 4.528, 16.845], [2.941, 5.948, 23.832], [2.938, 2.449, 23.83], [2.869, 6.502, 20.329], [9.435, 5.948, 22.24], [4.239, 7.698, 24.203], [5.404, 3.736, 20.636], [1.796, 4.198, 24.252], [6.482, 9.042, 19.158], [6.657, 0.337, 15.961], [8.195, 5.949, 23.831], [7.049, 7.705, 24.257], [0.041, 0.822, 20.582], [-0.428, 2.635, 19.724], [7.774, 5.071, 19.684], [4.188, 5.949, 22.247], [9.49, 4.197, 24.197], [4.188, 2.449, 22.248], [1.468, 2.45, 22.435], [9.491, 7.694, 24.199], [6.646, 4.773, 13.058], [4.682, -0.536, 17.58], [8.332, 7.587, 20.041], [5.824, 0.63, 20.651], [6.563, 6.844, 19.338], [8.197, 2.552, 14.763], [6.717, 5.952, 22.447], [3.657, 2.781, 20.154], [1.554, 0.111, 19.339], [5.641, 9.189, 12.896], [9.861, 5.685, 18.016], [2.776, 4.593, 20.164], [8.258, 0.033, 17.899], [0.017, 4.301, 20.592], [2.781, 8.933, 19.428], [3.727, 7.28, 15.964], [3.627, 2.221, 13.659], [2.019, 5.887, 14.837], [5.636, 5.202, 15.586], [6.801, 2.764, 17.138], [10.279, 6.237, 12.354], [4.388, 3.595, 12.488], [7.548, 8.24, 12.368], [3.202, 0.77, 20.294], [3.36, 6.811, 18.422], [8.241, -0.338, 20.231], [1.564, 2.463, 16.418], [4.563, 2.364, 18.426], [9.543, 3.087, 17.521], [4.54, 5.772, 16.997], [-0.253, 9.33, 16.95], [-0.324, 0.584, 16.12], [1.132, 8.091, 16.563], [4.147, 0.754, 12.474], [3.485, 1.278, 15.477], [6.882, 3.932, 14.814], [1.888, -0.092, 17.391]]}, "run_times": ["melt and quench of 2 cells with the learned potential PET-MAD, 64 runs (168 atoms): 2,417 to 5,120 s each on 4 vCPUs (AMD EPYC, Intel Xeon).", "r²SCAN relaxation, 127 runs (168 atoms): 125 to 1,059 s each on 16 vCPUs (AMD EPYC, Intel Xeon).", "HSE06 single point, 4 runs (168 atoms): 414 to 1,059 s each on 16 vCPUs (AMD EPYC, Intel Xeon)."]}